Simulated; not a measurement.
{"formula": "TaMoSb", "space_group": "P4/nmm", "property": "Bader charges", "method": {"name": "r²SCAN+rVV10, with Bader's analysis of the density", "program": "our DFT code", "known_error": "In our tests on over 100 crystals, our DFT code's and VASP's mean charges of an element differed by 0.01 e in the median, and by about 0.3 e at most, in perchlorates, where our DFT code's match a calculation with all the electrons."}, "notes": ["A Bader charge is not an oxidation state: in a salt it's usually smaller, and in an alloy it also counts how the atoms share the space.", "Our own script averages the atoms' charges, and gives any maximum of the density on a bond between two like atoms of a non-metal or metalloid to those atoms.", "Electrons between the atoms, as in an electride, count as an atom's unless the density has a maximum there.", "The values leave out spin–orbit coupling."], "structure": {"origin_choice": 2, "cell": {"a": 3.329, "c": 10.694}, "sites": [["Ta", "2c", 0.25, 0.25, 0.0779], ["Mo", "2c", 0.25, 0.25, 0.7842], ["Sb", "2c", 0.25, 0.25, 0.3622]], "relaxed_in": "r²SCAN+rVV10", "starting_structure": "a calculated one from the Alexandria database"}, "values": {"mean_charges_e": {"Ta": 0.51, "Mo": -0.26, "Sb": -0.25}, "mean_basin_volumes_Å3": {"Ta": 16.0, "Mo": 17.6, "Sb": 25.7}}, "ground_state": {"method": "r²SCAN+rVV10", "program": "our DFT code", "energy_above_hull_meV_per_atom": 106, "magnetic_order": "none"}, "run_times": {"this_property": ["Our DFT code, r²SCAN+rVV10 single point with Bader charges (6 atoms, 726 k-points): 22 s on 4 vCPUs (AMD EPYC)."]}}